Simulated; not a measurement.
{"property": "adsorption energy", "adsorbate": "Hacac", "adsorbate_name": "acetylacetone (enol)", "adsorbate_formula": "C5H8O2", "surface": "bare RuAl(110)", "series": ["Adsorption of the β-diketones on bare RuAl(110), changing the end groups", "Adsorption of Hacac on bare silicides and aluminides, changing the compound"], "definition": "The energy of the slab with one adsorbate, less those of the relaxed clean slab and the free adsorbate, so that a negative one means binding. It has no zero-point, thermal or spin–orbit term.", "method": "Plane-wave PAW DFT, with a dipole correction and Gaussian smearing of 0.2 eV, extrapolated to none. r²SCAN+rVV10 relaxed the slabs at a cutoff of 570 eV with a shifted 2×2 mesh, and their energies are single points with a Γ-centred 3×3 mesh. rev-vdW-DF2 and vdW-DF2 each relaxed the lowest structure and its references again, with no search of its own (so a looser form may be lower in it) and with the slab scaled to its own lattice, at 510 eV (570 for vdW-DF2). The free adsorbate is in a box, at Γ with 0.01 eV of smearing, relaxed from a conformer that the learned potential OrbMol chose. The DFT code's cutoffs are the middle of a smooth edge, and its single points have its search for lower electronic states. The slab's runs have no spin, though r²SCAN+rVV10 would lower the clean one's free energy at this smearing by 0.04 eV by making it magnetic, which is probably an artefact.", "slab": "The slab was cut from the bulk crystal, with 4 atomic layers. The lowest 2 are held at the bulk's places. Its cell has 32 Ru and 32 Al, and one adsorbate on one side, which is 1.00 per nm².", "search": "The learned potential PET-MAD with D3 and another learned potential proposed poses from 240 starts and 48 further moves. DFT took a few steps in 10 trials, and went on to relax 4. The search was for the whole molecule, and didn't look for its reactions, whose products may lie much lower. Starts were put in contact, so a barrier may lie between the gas and a structure here.", "known_errors": "Against 16 measured energies of NH₃ and small organic molecules on Cu, Ag, Au and Pt, r²SCAN+rVV10 failed our check. It missed them by 0.22 eV on average (31% of their mean), always binding too strongly, and changes between like cases by 0.22 eV (42%). The other methods' errors in the energies were 11% in rev-vdW-DF2, 34% in vdW-DF2 and 55% in RPBE (4 cases). Against the RPA on its own structures, on Cu, Ru, Mo and TiN, r²SCAN+rVV10 bound molecules more strongly by 0.42 eV on average (44%, in 38 cases), and atoms and radicals by 0.45 eV (12%, in 17). rev-vdW-DF2 did so by 21% and 13%. In 70 random cases, two searches that were at least as thorough as this one differed by over 0.05 eV in five (by up to 1.2 eV, or about 50%), and in a sixth only one of them found a minimum with the molecule whole. So a lower structure is missed in a few per cent or more. In 25 cases, 1.3 to 2 times the area moved the energy by 0.02 eV on average (1%), and 0.19 at most. On ten metallic faces two more held layers moved CO's and O's energies by 0.06 eV on average (2%), and by 0.13 at most.", "adsorption_energy_eV": {"r²SCAN+rVV10": -1.89, "rev-vdW-DF2": -1.62, "vdW-DF2": -0.46}, "agreement": "The 3 functionals agree on the sign. They span 1.43 eV, or 76% of r²SCAN+rVV10's value.", "log10_of_the_desorption_rate_per_s": {"about": "Only an estimate, which takes the binding energy for the barrier. Its prefactor of 1e16 per second is assumed, and could be off by two or three powers of ten. Each 0.1 eV of error in the energy is about another, and r²SCAN+rVV10 mostly binds too strongly, so the true rate is probably higher, and may lie outside the range. A reaction may come first.", "150 °C": {"r²SCAN+rVV10": -7, "range_over_the_functionals": [-7, 11]}, "300 °C": {"r²SCAN+rVV10": -1, "range_over_the_functionals": [-1, 12]}}, "in_r²SCAN+rVV10": {"geometry": {"about": "A bond here is a distance within 0.4 Å of the sum of two covalent radii, or 0.3 Å with H.", "binding": "4 of its C are each bonded to 1 Ru of the surface; 2 of its O are each bonded to 1 Al of the surface; 1 of its H is bonded to 1 Ru of the surface.", "bonds_to_the_surface": {"adsorbate C (which had bonds to 2 C and 1 O) to surface Ru": {"ang": [2.16, 2.3], "bond_index_ICOBI": [0.45, 0.37]}, "adsorbate C (which had bonds to 2 C and 1 H) to surface Ru": {"ang": [2.17], "bond_index_ICOBI": [0.4]}, "adsorbate O (which had bonds to 1 C) to surface Al": {"ang": [1.86], "bond_index_ICOBI": [0.45]}, "adsorbate H (which had bonds to 1 C) to surface Ru": {"ang": [1.82], "bond_index_ICOBI": [0.14]}, "adsorbate C (which had bonds to 1 C and 3 H) to surface Ru": {"ang": [2.38], "bond_index_ICOBI": [0.15]}, "adsorbate O (which had bonds to 1 C and 1 H) to surface Al": {"ang": [2.03], "bond_index_ICOBI": [0.31]}}, "height_of_its_lowest_O_over_the_outermost_Al_and_Ru_ang": 1.86, "its_most_changed_bonds_free_and_adsorbed_ang": {"C–O": [[1.312, 1.454], [1.254, 1.389]], "C–H": [[1.09, 1.202], [1.092, 1.123], [1.08, 1.085], [1.093, 1.089]], "C–C": [[1.376, 1.428], [1.426, 1.453], [1.501, 1.478], [1.486, 1.498]]}, "largest_move_in_the_slab_but_for_H_ang": {"Ru": 0.23}, "shortest_distance_to_its_periodic_images_ang": 5.12}, "parts_of_the_energy_eV": {"straining_the_slab": 0.48, "straining_the_adsorbate": 2.16, "between_its_periodic_images_without_the_slab": -0.02, "joining_the_two_in_those_shapes": -4.51}, "rVV10's_term_within_the_whole_eV": -0.68, "bader_charges_e": {"net_on_the_adsorbate's_atoms": -1.2, "at_its_closest_bonds_before_and_after": {"adsorbate C (which had bonds to 2 C and 1 H)": [-0.05, -0.11], "adsorbate O (which had bonds to 1 C)": [-1.2, -1.33], "adsorbate H (which had bonds to 1 C)": [0.03, 0.0], "adsorbate C (which had bonds to 2 C and 1 O)": [0.68, 0.28]}}, "dipole_of_the_free_adsorbate_debye": 3.12, "work_function_clean_and_covered_eV": [4.82, 3.87], "d_band_centre_of_the_clean_site_from_the_fermi_level_eV": {"Ru": -0.92}, "other_relaxed_structures": [{"binding": "3 of its C are each bonded to 1 Ru of the surface; 1 of its O is bonded to 1 Al of the surface; 1 of its O is bonded to 1 Ru of the surface.", "closest_bonds": ["adsorbate C (which had bonds to 2 C and 1 O) to surface Ru, 2.13 Å", "adsorbate C (which had bonds to 2 C and 1 H) to surface Ru, 2.16 Å"], "energy_from_the_same_zero_eV": -1.85}, {"binding": "4 of its C are each bonded to 1 Ru of the surface; 1 of its O is bonded to 1 Al and 1 Ru of the surface; 1 of its H is bonded to 1 Ru of the surface; 1 of its O is bonded to 1 Ru of the surface.", "closest_bonds": ["adsorbate C (which had bonds to 2 C and 1 O) to surface Ru, 2.11 Å", "adsorbate C (which had bonds to 2 C and 1 O) to surface Ru, 2.18 Å"], "energy_from_the_same_zero_eV": -1.83}, {"binding": "3 of its C are each bonded to 1 Ru of the surface; 1 of its O is bonded to 1 Al and 1 Ru of the surface.", "closest_bonds": ["adsorbate C (which had bonds to 2 C and 1 O) to surface Ru, 2.12 Å", "adsorbate C (which had bonds to 2 C and 1 H) to surface Ru, 2.19 Å"], "energy_from_the_same_zero_eV": -1.75}], "structure": {"about": "In Å, from the slab's nearest atom, with z along the outward normal.", "cell_ang": [[11.907, 0.0, 0.0], [-5.954, 8.42, 0.0], [0.0, 0.0, 27.0]], "adsorbate": ["C 0.03 0.32 2.36", "C -1.24 0.79 1.77", "O -1.41 2.17 1.64", "C -2.46 0.03 1.98", "C -3.77 0.56 1.80", "C -4.96 -0.08 2.45", "O -3.94 2.00 1.84", "H 0.56 1.14 2.85", "H 0.88 -0.04 1.59", "H -0.09 -0.54 3.01", "H -2.36 -0.93 2.47", "H -5.91 0.05 1.87", "H -4.80 -1.15 2.60", "H -5.17 0.40 3.41", "H -3.00 2.35 1.93"], "nearest_atoms_of_the_slab": ["Ru 0.00 0.00 0.00", "Al -1.45 2.19 -0.21", "Al -4.45 2.17 -0.12", "Ru -5.93 0.02 -0.21", "Ru -3.02 -0.11 -0.11", "Ru 2.94 0.03 -0.24", "Al 1.46 -2.09 -0.25", "Al 1.49 2.15 -0.28", "Ru -2.96 4.34 -0.29", "Al -4.47 -2.13 -0.29", "Al -1.48 -2.13 -0.28", "Ru -0.02 4.30 -0.26", "Al -7.45 2.09 -0.21", "Al -7.44 -2.00 -0.23", "Ru -5.97 4.22 -0.26"]}}, "as_the_other_functionals_relaxed_it": {"rev-vdW-DF2": {"lattice_longer_by_percent": 0.5, "bond_from_its_C_to_Ru_ang": 2.17}, "vdW-DF2": {"lattice_longer_by_percent": 2.7, "binding": "2 of its C are each bonded to 1 Ru of the surface; 2 of its O are each bonded to 1 Al of the surface.", "bond_from_its_C_to_Ru_ang": 2.16}}, "orbital_levels_from_the_vacuum_eV": {"about": "An empty level within 1.2 eV of the vacuum is left out.", "r²SCAN+rVV10": {"free_adsorbate": {"highest_filled": -6.14, "lowest_empty": -2.11}}}, "runs_below": "They are those on the slab with its adsorbate, and any that ran out of memory. The references' had like inputs, and are left out with their warnings. The first steps were stopped after six on purpose, which the DFT code can call a failure.", "run_times": ["relaxations with a learned potential, and not DFT (79 atoms): 31 s on one shared H100.", "search for poses with the learned potential PET-MAD-S 1.6.0 and D3 (79 atoms): 955 s on 16 vCPUs (AMD EPYC).", "r²SCAN+rVV10 first steps from several poses in the DFT code, 3 runs (79 atoms): 288 to 601 s each on 8 vCPUs (AMD EPYC).", "r²SCAN+rVV10 relaxation, 3 runs (79 atoms): 144 to 289 s each on 8 vCPUs (AMD EPYC).", "r²SCAN+rVV10 single point, 4 runs (79 atoms): 335 to 487 s each on 8 vCPUs (AMD EPYC).", "rev-vdW-DF2 relaxation (79 atoms): 201 s on 8 vCPUs (AMD EPYC).", "rev-vdW-DF2 single point (79 atoms): 97 s on 8 vCPUs (AMD EPYC).", "vdW-DF2 relaxation (79 atoms): 532 s on 8 vCPUs (AMD EPYC).", "vdW-DF2 single point (79 atoms): 107 s on 8 vCPUs (AMD EPYC)."]}